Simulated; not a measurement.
{"formula": "MgRhAuIn", "space_group": "P4mm", "property": "electric field gradients and quadrupole couplings", "method": {"name": "r²SCAN", "program": "dft", "known_error": "These runs use's own PAW data, which differ from the ground state's."}, "notes": ["The gradients are for atoms at rest. Vzz is the tensor's principal value of largest size. A coupling is the size of eQVzz/h, for the isotope's tabulated quadrupole moment Q (Stone, IAEA, INDC(NDS)-0833, 2021).", "Spin–orbit coupling is left out, which can move the gradients at and beside Au and In. In our tests it moved some heavy elements' by next to nothing, and Bi's in Bi₂Se₃ by over half."], "caution": "Some of these results are doubtful; see the notes after them.", "values": {"sites": {"Mg": {"Vzz_1e21_V_per_m2": 0.36, "asymmetry": 0.0, "isotope": "25Mg", "quadrupole_coupling_size_MHz": 1.74, "highest_NQR_line_MHz": 0.522}, "Rh": {"Vzz_1e21_V_per_m2": 1.45, "asymmetry": 0.0}, "Au": {"Vzz_1e21_V_per_m2": -8.33, "asymmetry": 0.0, "Vzz_axis": "along c (towards a neighbouring Rh)", "isotope": "197Au", "quadrupole_coupling_size_MHz": 110, "highest_NQR_line_MHz": 55.1}, "In": {"Vzz_1e21_V_per_m2": -1.5, "asymmetry": 0.0, "isotope": "115In", "quadrupole_coupling_size_MHz": 28.1, "highest_NQR_line_MHz": 4.68}}}, "structure": {"cell": {"a": 3.242, "c": 6.483}, "sites": [["Mg", "1a", 0, 0, 0], ["Rh", "1b", 0.5, 0.5, 0.2333], ["Au", "1b", 0.5, 0.5, 0.7515], ["In", "1a", 0, 0, 0.4662]], "relaxed_in": "r²SCAN", "starting_structure": "a calculated one from the Alexandria database"}, "ground_state": {"method": "r²SCAN", "program": "dft", "energy_above_hull_meV_per_atom": 92, "magnetic_order": "none"}, "notes_on_the_results": {"notes": ["By Löwdin's projections in the DFT code, Au's d orbitals hold 9.75 electrons, and dxy + dx²−y² − (dxz + dyz)/2 − dz² is 0.00, with z along the axis of Vzz. These counts move charge from anions to cations, so they compare only between sites with like neighbours, and to about 0.03 electron. A positive imbalance makes Vzz more positive, but uneven p orbitals, which aren't counted, often outweigh it.", "The gradient at Au is less sure than the known error says. Those of linear gold(I) were 11 to 38% too small, and those of square-planar gold(III) up to 1.9 mm/s off, most of all where the measured one is near zero.", "At Mg, Rh and In, a coarser mesh of k-points may change the gradient by up to a quarter, or by 0.04 × 10²¹ V/m² where it is small."]}, "run_times": {"this_property": ["r²SCAN single point with electric field gradients (4 atoms, 13,824 k-points): 2.7 min on 4 vCPUs (Intel Xeon).", "r²SCAN single point with electric field gradients on a coarser k-mesh as a check (4 atoms, 5,776 k-points): 55 s on 4 vCPUs (Intel Xeon).", "r²SCAN single point (4 atoms, 3,072 k-points): 24 s on 4 vCPUs (AMD EPYC).", "Together these used 16 vCPU-minutes."]}}